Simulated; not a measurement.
{"formula": "BaRhAs", "space_group": "P2_13", "property": "optical response and colour of a metal", "method": {"name": "r²SCAN+rVV10", "program": "dft", "known_error": "In our tests on 21 metals, its reflectance near 633 nm missed the measured one by 4 percentage points in the median, but by 19 to 28 in copper, TiN and AuAl₂, and in an earlier test by 38 in VN."}, "notes": ["The spectrum is that of independent particles, without local fields or spin–orbit coupling. The free electrons' damping isn't calculated, but taken as 0.1 eV. The transitions between bands are smeared by 0.1 eV, and their lifetimes, which would smooth peaks and dips, are left out.", "A reflectance is a flat surface's at normal incidence, and the colour is that of its mirror reflection in daylight. They and ε are means over polarisations. The film is free-standing and has that mean ε, and the sunlight is AM1.5G. The sphere is far smaller than the wavelength, and a value for a range is a mean over photon energy. The dip is the lowest clear local minimum from 390 to 750 nm, and its place is only rough.", "The lowest plasmon is taken as the first energy at which ε₁ rises through zero with an ε₂ under 2, or under 5 if that zero is sharp. The strongest peak of energy loss can lie far higher. Over 8 eV ε₁ often grazes zero, so the plasmon can be many eV wide, and another zero could have counted. Its energy hasn't been tested against measurement."], "values": {"unscreened_plasma_energy_of_free_electrons_eV": 2.23, "lowest_plasmon_eV": 10.95, "interband_onset_eV": null, "reflectance_percent": {"450 nm": 49, "550 nm": 49, "633 nm": 49, "650 nm": 48}, "permittivity_at_633_nm": {"ε1": 6.5, "ε2": 20}, "dip_in_reflectance": {"wavelength_nm": 740, "reflectance_percent": 40}, "interband_ε2": {"0.5 eV": 29, "0.75 eV": 27, "1 eV": 26, "1.25 eV": 21, "1.5 eV": 13, "2 eV": 20, "3 eV": 8.2, "5 eV": 6.0}, "colour_CIELAB": {"L*": 75, "a*": 2, "b*": 1, "C*": 2}, "sunlight_absorbed_by_an_opaque_piece_percent": 52, "daylight_through_a_10_nm_film_percent": 28, "absorption_of_a_small_sphere_in_water_um2_per_um3": {"400 to 700 nm": 19, "700 to 1350 nm": 6.9}, "mean_interband_ε2_from_800_to_2500_nm": 23}, "structure": {"cell": {"a": 6.658}, "sites": [["Ba", "4a", 0.1151, 0.1151, 0.1151], ["Rh", "4a", 0.8437, 0.8437, 0.8437], ["As", "4a", 0.4078, 0.4078, 0.4078]], "relaxed_in": "r²SCAN+rVV10", "starting_structure": "a calculated one, made by putting other elements into a structure from the Materials Project or the Crystallography Open Database and relaxing it with the learned potential PET-OMat"}, "ground_state": {"method": "r²SCAN+rVV10", "program": "dft", "energy_above_hull_meV_per_atom": 0, "magnetic_order": "none"}, "notes_on_the_results": {"notes": ["The mean ε₁ first rises through zero at 0.32 eV, but with an ε₂ of 50 that is too damped to count as a plasmon. The lowest zero that is sharp, or has little loss, is the plasmon at 10.95 eV.", "Up to 8 eV, the mean ε₂ of the transitions between bands has a local peak of 20 at 2.0 eV. It is already over 1 at 0.3 eV, the lowest energy that is looked at, so no onset is given. A clear window, in which it stays under 1 just above the plasmon, is looked for only where the plasmon lies under 5 eV.", "Between 0.5 and 5 eV, a small sphere of it in water absorbs with its most prominent peak at 3.24 eV, where its cross-section for each volume is 48 μm² per μm³ and ε is −0.96 + 6.2i. The sphere's plasmon needs ε₁ near −3.5 and a small ε₂."]}, "run_times": {"this_property": ["r²SCAN+rVV10 single point with independent-particle optics (12 atoms, 250 k-points, 207 bands, k·p interpolation between the k-points): 2.5 min on 4 vCPUs (AMD EPYC)."]}}